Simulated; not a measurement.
{"formula": "Y8FeGa2", "space_group": "C2/m", "property": "relaxed structure and formation energy", "method": {"name": "r²SCAN", "program": "dft", "known_error": "On magnetic metals in our tests, it missed measured formation enthalpies by 0.08 eV per atom and volumes by 2% on average. Its competing phases and elements may have used any of our builds. Put on one zero, their energies agreed within 0.13 meV per atom in nine of ten, but about one magnetic run in fifty ended in another state."}, "notes": ["A learned potential took the relaxation's first steps, and DFT finished it. No distortion of lower symmetry was looked for, except any that an order of spins or orbitals brings, so the crystal may be unstable against one.", "The hull is built from a list of measured and predicted phases of these elements, in the same method. Most of those were relaxed by a learned potential and then loosely by DFT, which in a few left the potential's cell as it was.", "In our tests the cohesive energies of 22 transition metals missed by 0.4 eV per atom on average, and a compound carries its elements' errors in proportion.", "The states at the Fermi level are averaged over about 0.1 eV.", "A label such as Y1 counts that element's sites, in the structure's order.", "The formation energy is relative to hcp Y (ferromagnetic in r²SCAN, unlike the real metal; the moments lower that metal by about 40 meV per Y atom), ferromagnetic bcc Fe and α-Ga.", "Our list of phases has no other structure of this formula, so none was compared.", "r²SCAN puts the magnetic metals Cr, Fe and Co too low in energy beside many of their compounds, so one that has been made can seem unstable, most of all where that element is among its competing phases. In our tests, the formation energies of CoSb, Co₂P, Zr₂Co, HfCo₂, FeGe, FeSi and Cr₃Si lay about 0.1 to 0.2 eV per atom above measured ones, but those of Pt's alloys with Cr or Fe (CrPt₃, FePt, FePt₃ and Fe₃Pt) lay about as far below.", "r²SCAN can give a metal moments that are too large, or that the real one lacks, and can choose the wrong order."], "caution": "Some of these results are doubtful; see the notes after them.", "values": {"formation_energy_eV_per_atom": -0.187, "energy_above_hull_meV_per_atom": 112, "cohesive_energy_eV_per_atom": 4.12, "band_gap_eV": 0.0, "states_at_fermi_level_per_eV_per_atom": 0.83, "unenhanced_sommerfeld_coefficient_mJ_per_K2_per_mol_of_atoms": 1.96, "density_g_per_cm3": 5.06, "volume_Å3_per_atom": 27.04, "magnetic_order": "ferromagnetic", "kind_of_order_is_decided_in_this_method": false, "net_moment_μB_per_formula_unit": 1.97, "dimensions_of_bonding": 3, "is_polar": false, "nearest_neighbours_Å": {"Y–Ga": 2.94, "Y–Fe": 2.96}, "neighbours": {"Y1": "1 Fe at 3.08 Å, 2 Ga at 3.34 Å and 10 Y at 3.35 to 3.74 Å", "Y2": "1 Fe at 2.96 Å, 3 Ga (1 at 3.01 and 2 at 3.05 Å) and 7 Y at 3.35 to 3.74 Å", "Y3": "4 Ga (1 at 2.94, 2 at 3.35 and 1 at 3.76 Å) and 8 Y at 3.35 to 3.69 Å", "Y4": "2 Fe at 2.97 Å, 1 Ga at 3.04 Å and 8 Y at 3.18 to 3.74 Å", "Fe": "8 Y (2 at 2.96, 4 at 2.97 and 2 at 3.08 Å) [cube]", "Ga": "10 Y (9 at 2.94 to 3.35 and 1 at 3.76 Å)"}, "lowest_mixture_of_other_formulas": [{"formula": "Y3Ga2", "space_group": "I4/mcm", "share_of_atoms": 0.455, "formation_energy_eV_per_atom": -0.653, "structure_is_from": "the Materials Project"}, {"formula": "Y", "share_of_atoms": 0.431}, {"formula": "Y6Fe23", "space_group": "Fm-3m", "share_of_atoms": 0.115, "formation_energy_eV_per_atom": -0.017, "structure_is_from": "the Materials Project"}], "energy_above_that_mixture_meV_per_atom": 112}, "structure": {"cell": {"a": 18.397, "b": 5.023, "c": 6.667, "beta": 105.08}, "sites": [["Y", "4i", 0.0904, 0, 0.4598], ["Y", "4i", 0.1584, 0, 0.9772], ["Y", "4i", 0.2962, 0, 0.6794], ["Y", "4i", 0.4767, 0, 0.2137], ["Fe", "2a", 0, 0, 0], ["Ga", "4i", 0.3159, 0, 0.2553]], "relaxed_in": "r²SCAN", "before_relaxation": {"source": "a calculated one from the Alexandria database", "space_group": "C2/m", "cell": {"a": 17.648, "b": 5.054, "c": 6.683, "beta": 103.18}, "sites": [["Y", "4i", 0.0895, 0, 0.4409], ["Y", "4i", 0.1508, 0, 0.9622], ["Y", "4i", 0.2954, 0, 0.6944], ["Y", "4i", 0.4773, 0, 0.2161], ["Fe", "2a", 0, 0, 0], ["Ga", "4i", 0.309, 0, 0.2603]]}}, "notes_on_the_results": {"notes": ["The magnetic order is undecided, since the lowest states are too close to rank with confidence."]}, "run_times": {"relaxation_and_ground_state": ["The learned potential PET-OMat, first guess at the structure, which DFT may not use (11 atoms): 13 s on 4 vCPUs (AMD EPYC).", "r²SCAN single point, 2 runs (11 atoms): 16 s (120 k-points, light settings) and 18 s (36 k-points, spin-polarised) on 4 vCPUs (AMD EPYC).", "r²SCAN single point, 11 runs (spin-polarised): from 13 s (11 atoms, 120 k-points, light settings) to 1.7 min (44 atoms, 40 k-points, light settings) on 16 vCPUs (AMD EPYC), summing to 8.3 min.", "r²SCAN relaxation (11 atoms, 144 k-points, spin-polarised, 10 steps): 1.9 min on 16 vCPUs (AMD EPYC).", "r²SCAN single point with band energies (11 atoms, 320 k-points, bands at 233 k-points, spin-polarised): 85 s on 16 vCPUs (AMD EPYC).", "Together these used 3.1 vCPU-hours."]}}